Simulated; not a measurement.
{"formula": "LaZn2P2", "space_group": "P-3m1", "property": "orbital make-up of the electronic states", "method": {"name": "r²SCAN, with Löwdin's projections of the states", "program": "our DFT code", "known_error": "In our tests on 61 crystals, our DFT code and VASP agreed within 0.05 eV on a centre and 1 point on a share nine times in ten, but another choice of orbitals often changes a share by 10 to 60% of itself, and typically moves a centre by 0.1 eV, or by 0.3 for an early metal's d and 0.7 for a metal's p."}, "notes": ["Our DFT code projects the states on free atoms' orbitals, made orthogonal by Löwdin's method, and our own script averages over energy, so counts and shares are approximate.", "A shell's centre is the mean energy of the middle 80% of its filled states, over all its element's atoms, and its marks are the means around their 10% and 90% points. Its count includes its share of the bonds, so a formally empty shell has one too.", "In our tests against measurement (in arXiv:1505.05245 and arXiv:2007.11150), r²SCAN put the d states of Zn and Cd 1.6 to 3.2 eV too high.", "Energies are from the Fermi level, and states are counted down to −12 eV, or −17 for La 5d, Zn 3d and P 3p. A shell may have gaps between its marks, so its centre is a mean and needn't be a level. Weight in a distant band can pull a mark far out, and the centre too.", "Densities of states are of both spins, and are converged to about 5%, except beside narrow peaks and in dips. Those at the Fermi level are averaged over about 0.1 eV, so beside a steep edge they take in its tail.", "The rest of the states lies in shells that aren't named, such as most elements' outer s, or in no orbital, as between the atoms. Most metals' empty p shells aren't projected on, so their neighbours' counts and shares take in part of that weight.", "The d shell of La is wide enough to take in part of the neighbours' states, so its weight in the filled states and at the Fermi level can be too high.", "The f shell of La is empty in the free atom, so its count is mixed in from other states, and its weight in the filled states and at the Fermi level depends much on the projection."], "structure": {"cell": {"a": 4.113, "c": 6.851}, "sites": [["La", "1a", 0, 0, 0], ["Zn", "2d", "1/3", "2/3", 0.3605], ["P", "2d", "1/3", "2/3", 0.7225]], "relaxed_in": "r²SCAN", "starting_structure": "a calculated one, made by putting other elements into a structure from the Materials Project or the Crystallography Open Database and relaxing it with the learned potential PET-OMat"}, "values": {"filled_shells": {"La 5d": {"electrons_per_atom": 2.3, "centre_eV": -3.48, "lower_mark_eV": null, "upper_mark_eV": -0.3}, "La 4f": {"electrons_per_atom": 0.2, "centre_eV": -2.58, "lower_mark_eV": -6.2, "upper_mark_eV": -0.2}, "Zn 3d": {"electrons_per_atom": 10.0, "centre_eV": -8.29, "lower_mark_eV": -8.5, "upper_mark_eV": -7.8}, "P 3p": {"electrons_per_atom": 4.3, "centre_eV": -3.96, "lower_mark_eV": -6.9, "upper_mark_eV": -2.3}}, "states_at_the_fermi_level_per_eV_per_atom": 0.37, "mean_states_per_eV_per_atom_in_ranges_from_the_fermi_level": {"−1.5 to 0 eV": 0.13, "−0.3 to 0 eV": 0.34, "0 to 0.3 eV": 0.43, "0 to 1.5 eV": 0.61}, "shares_at_the_fermi_level_percent": {"La 5d": 53, "P 3p": 16, "La 4f": 8, "Zn 3d": 1, "the rest": 22}, "states_at_the_fermi_level_per_eV_per_atom_of_its_element": {"La 5d": 0.98, "La 4f": 0.14, "Zn 3d": 0.012, "P 3p": 0.15}}, "ground_state": {"method": "r²SCAN", "program": "our DFT code", "energy_above_hull_meV_per_atom": 46, "magnetic_order": "none"}, "notes_on_the_results": {"notes": ["Part of La 5d lies far down, among the s bands, which pull its lower mark down to −9.7 eV, so that isn't given as a value.", "Within 1.5 eV of the Fermi level the density of states, per eV and atom and averaged over about 0.1 eV, is highest (1.30) at the upper end of that range. Unaveraged, it is under 0.002, as in a gap or a very light band, from about −1.44 to −0.89 eV."]}, "run_times": {"this_property": ["Our DFT code, r²SCAN single point with density of states (5 atoms, 500 k-points, 3,240-point k-mesh for the density of states): 26 s on 4 vCPUs (AMD EPYC)."]}}